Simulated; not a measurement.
{"formula": "Cs2ZnCoO4", "space_group": "Fddd", "property": "band gap", "method": {"name": "HSE06, without phonons or spin–orbit coupling", "program": "dft", "known_error": "In our tests on 44 magnetic insulators of 3d metals, HSE06 missed the measured gap, mostly an edge of absorption, by 0.7 eV on average, and was usually too wide."}, "notes": ["Whether the gap is direct is judged in the zone of the magnetic cell, which is twice as large as the crystal's primitive cell and folds its bands.", "Excitations within a partly filled d shell can absorb light far below this gap.", "The remaining notes are on the crystal's structure and ground state.", "r²SCAN+U can choose the wrong magnetic order, or give one to a crystal that really has none."], "structure": {"origin_choice": 2, "cell": {"a": 5.029, "b": 12.273, "c": 21.525}, "sites": [["Cs", "16g", 0.125, 0.125, 0.2988], ["Zn", "8a", 0.125, 0.125, 0.125], ["Co", "8b", 0.125, 0.125, 0.625], ["O", "32h", 0.1037, 0.2917, 0.8303]], "relaxed_in": "r²SCAN+U (U = 2.3 eV on Co)", "starting_structure": "a calculated one from the Alexandria database"}, "values": {"band_gap_eV": 3.0, "gap_type": "indirect", "least_direct_gap_eV": 3.03, "sizes_of_the_largest_moments_within_atomic_spheres_μB": {"Co": 3.05, "O": 0.38}}, "ground_state": {"method": "r²SCAN+U", "program": "dft", "energy_above_hull_meV_per_atom": 114, "band_gap_eV": 1.71, "magnetic_order": "antiferromagnetic", "kind_of_order_is_decided_in_this_method": false}, "run_times": {"this_property": ["HSE06 single point with band energies (32 atoms, 12 k-points, bands at 6 k-points, spin-polarised): 88 s on 32 vCPUs (Intel Xeon)."]}}